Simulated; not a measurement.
{"material": "W(110) on TiB(101) (FeB structure)", "family": "metal films on borides", "design": {"metal": "W(110)", "substrate": "TiB(101)"}, "interface": "W(110) on TiB(101) (FeB structure)", "metal_structure": "bcc", "model": "A clean film on a clean face, at 0 K. It is strained to a common cell with at least six of its atoms to a layer, and never to a smaller one or a multiple of that, even where the two lattices match, so it usually meets the face at many different sites. The work of adhesion is the work to part them, or twice the metal's surface energy if that is less. The contact angle follows from it by the Young–Dupré equation.", "method": "r²SCAN+rVV10 with PAW at 450 eV, in the DFT code. The learned potential PET-MAD searched for the face's reconstruction and the film's placing, and DFT relaxed the lowest that it found, with the ceramic's lower half held and the film's outer layers rigid. There is no dipole correction. Each material's crystal and surface energy, and an insulator's band edges, were calculated once beforehand, and aren't among this design's timed runs.", "check_against_measurements": {"summary": "The work of adhesion was compared with published wetting, mostly read at second hand (Samsonov 1973, Passerone 2006 and 2007, and others). Nearly all is of liquid drops, whose works were divided by 0.78, the median ratio of the liquids' measured tensions to the calculated surface energies. On 18 pairs, changes were 1.21 J/m² off, against 1.36 for predicting none. All 18 were calculated to wet fully, though 13 were measured at over 90°, perhaps on oxidised faces. Each value is then twice the metal's surface energy, whatever the substrate. With one disputed pair, Cu on TiB₂, the method is no better than predicting no change. The height is unchecked. Those pairs are all on TiB₂, ZrB₂ and HfB₂, so the other borides are unchecked, as are films of Sb, Bi and compounds.", "properties": {"work of adhesion": {"bar": "missed, with an error in a change of 1.21 J/m² where at most 0.45 was allowed, and 55% of signs right where 80% were needed", "least_change_taken_as_resolved": "1.3 J/m²"}}}, "work_of_adhesion_J_per_m2": 4.48, "work_to_part_J_per_m2": 4.48, "work_to_part_before_sides_relax_J_per_m2": 5.7, "work_to_part_by_PET_MAD_J_per_m2": 4.06, "given_back_as_sides_relax_J_per_m2": {"film": 0.53, "ceramic": 0.68}, "contact_angle_degrees": 82, "metal_surface_energy_J_per_m2": 3.91, "ceramic_surface_energy_mean_of_both_faces_J_per_m2": 3.3, "first_layer_above_highest_ceramic_atom_angstrom": 1.82, "first_layer_to_nearest_ceramic_atom": {"W–Ti": {"least_angstrom": 2.39, "mean_angstrom": 2.77, "film_atoms": 10, "film_atoms_near_the_least": 4, "near_means_within_angstrom": 0.35}, "W–B": {"least_angstrom": 2.17, "mean_angstrom": 2.42, "film_atoms": 10, "film_atoms_near_the_least": 7, "near_means_within_angstrom": 0.35}}, "in_the_top_angstrom_of_a_cell_of_the_bare_face": "1 Ti and 3 B", "area_angstrom2": 69.4, "film_principal_strains": [0.0495, -0.0637], "angle_as_laid_between_film_shortest_in_plane_bond_and_face_shortest_repeat_degrees": 32.0, "k_mesh": [4, 3, 1], "crystals": ["TiB is indexed in Pnma, with a = 6.091 Å, b = 3.044 Å, c = 4.550 Å, as DFT relaxed it. It started from the Crystallography Open Database's entry 9008946, which PET-MAD relaxed first."], "structure_relaxed_by_PET_MAD": {"cell_angstrom": [[-7.603, 3.044, 0.0], [0.0, -9.133, 0.0], [0.0, 0.0, 29.409]], "elements": ["Ti", "Ti", "Ti", "Ti", "Ti", "Ti", "Ti", "Ti", "Ti", "B", "B", "B", "B", "B", "B", "B", "B", "B", "B", "B", "B", "Ti", "Ti", "Ti", "Ti", "Ti", "Ti", "Ti", "Ti", "Ti", "Ti", "Ti", "Ti", "B", "B", "B", "B", "B", "B", "B", "B", "B", "B", "B", "B", "Ti", "Ti", "Ti", "Ti", "Ti", "Ti", "Ti", "Ti", "Ti", "Ti", "Ti", "Ti", "B", "B", "B", "B", "B", "B", "B", "B", "B", "B", "B", "B", "Ti", "Ti", "Ti", "W", "W", "W", "W", "W", "W", "W", "W", "W", "W", "W", "W", "W", "W", "W", "W", "W", "W", "W", "W", "W", "W", "W", "W", "W", "W", "W", "W", "W", "W", "W", "W", "W", "W", "W", "W", "W", "W", "W", "W"], "positions_angstrom": [[-2.769, -3.806, 5.5], [-2.769, -0.762, 5.5], [-2.769, -6.85, 5.5], [-0.435, -5.328, 5.898], [-0.435, -2.284, 5.898], [-0.435, -8.373, 5.898], [-4.921, -5.328, 6.732], [-4.921, -2.284, 6.732], [-4.921, 0.76, 6.732], [-6.701, -3.806, 7.024], [-6.701, -0.762, 7.024], [-6.701, 2.282, 7.024], [-2.59, -5.328, 7.208], [-2.59, -2.284, 7.208], [-2.59, 0.76, 7.208], [-3.426, -3.806, 7.711], [-3.426, -0.762, 7.711], [-3.426, -6.85, 7.711], [-6.94, -5.328, 7.935], [-6.94, -2.284, 7.935], [-6.94, 0.76, 7.935], [-1.108, -3.806, 8.189], [-1.108, -0.762, 8.189], [-1.108, -6.85, 8.189], [-5.55, -3.806, 9.075], [-5.55, -0.761, 9.075], [-5.55, -6.85, 9.075], [-3.172, -5.328, 9.488], [-3.172, -2.284, 9.488], [-3.172, 0.761, 9.488], [-0.033, -5.327, 10.375], [-0.033, -2.283, 10.375], [-0.033, -8.372, 10.375], [-1.805, -3.804, 10.652], [-1.804, -0.761, 10.658], [-1.812, -6.85, 10.649], [-5.3, -5.331, 10.841], [-5.291, -2.281, 10.824], [-5.297, 0.764, 10.842], [-6.136, -3.813, 11.318], [-6.128, -0.749, 11.319], [-6.134, 2.282, 11.34], [-2.06, -5.326, 11.591], [-2.052, -2.282, 11.573], [-2.055, 0.756, 11.597], [-3.816, -3.808, 11.859], [-3.807, -0.76, 11.869], [-3.814, -6.849, 11.869], [-0.769, -3.792, 12.776], [-0.757, -0.777, 12.798], [-0.709, -6.854, 12.716], [-5.903, -5.342, 13.098], [-5.949, -2.279, 13.008], [-5.886, 0.774, 13.094], [-2.82, -5.378, 14.163], [-2.838, -2.292, 14.364], [-2.809, 0.816, 14.174], [-4.559, -3.815, 14.186], [-4.513, -0.745, 14.239], [-4.545, -6.83, 14.372], [-0.529, -5.325, 14.554], [-0.602, -2.298, 14.571], [-0.503, -8.387, 14.566], [-1.295, -3.875, 15.147], [-1.283, -0.724, 15.186], [-1.24, -6.861, 14.8], [-4.832, -5.247, 15.239], [-4.93, -2.285, 14.934], [-4.79, 0.734, 15.287], [-6.629, -3.751, 15.217], [-6.584, -0.754, 15.156], [-6.578, 2.219, 15.258], [-7.589, -6.245, 17.348], [-8.912, -8.448, 16.92], [-7.57, -1.814, 17.24], [-9.062, -3.923, 16.95], [-10.549, -6.122, 16.926], [-12.087, -8.224, 17.061], [-10.518, -1.434, 16.927], [-11.946, -3.683, 16.987], [-5.914, -8.778, 17.352], [-5.84, -4.341, 17.397], [-5.942, -6.551, 19.455], [-7.518, -8.641, 19.451], [-5.969, -1.957, 19.441], [-7.502, -4.06, 19.474], [-9.039, -6.198, 19.418], [-10.515, -8.345, 19.352], [-9.038, -1.645, 19.375], [-10.522, -3.788, 19.353], [-12.008, -5.933, 19.431], [-11.994, -1.362, 19.446], [-7.485, -6.371, 21.673], [-9.006, -8.502, 21.673], [-7.485, -1.805, 21.673], [-9.006, -3.936, 21.673], [-10.526, -6.067, 21.673], [-12.047, -8.198, 21.673], [-10.526, -1.5, 21.673], [-12.047, -3.631, 21.673], [-5.964, -8.807, 21.673], [-5.964, -4.24, 21.673], [-5.964, -6.524, 23.909], [-7.485, -8.654, 23.909], [-5.964, -1.957, 23.909], [-7.485, -4.088, 23.909], [-9.006, -6.219, 23.909], [-10.526, -8.35, 23.909], [-9.006, -1.653, 23.909], [-10.526, -3.784, 23.909], [-12.047, -5.915, 23.909], [-12.047, -1.348, 23.909]]}, "structure_relaxed_by_DFT": {"cell_angstrom": [[-7.603, 3.044, 0.0], [0.0, -9.133, 0.0], [0.0, 0.0, 29.409]], "elements": ["Ti", "Ti", "Ti", "Ti", "Ti", "Ti", "Ti", "Ti", "Ti", "B", "B", "B", "B", "B", "B", "B", "B", "B", "B", "B", "B", "Ti", "Ti", "Ti", "Ti", "Ti", "Ti", "Ti", "Ti", "Ti", "Ti", "Ti", "Ti", "B", "B", "B", "B", "B", "B", "B", "B", "B", "B", "B", "B", "Ti", "Ti", "Ti", "Ti", "Ti", "Ti", "Ti", "Ti", "Ti", "Ti", "Ti", "Ti", "B", "B", "B", "B", "B", "B", "B", "B", "B", "B", "B", "B", "Ti", "Ti", "Ti", "W", "W", "W", "W", "W", "W", "W", "W", "W", "W", "W", "W", "W", "W", "W", "W", "W", "W", "W", "W", "W", "W", "W", "W", "W", "W", "W", "W", "W", "W", "W", "W", "W", "W", "W", "W", "W", "W", "W", "W"], "positions_angstrom": [[-2.769, -3.806, 5.5], [-2.769, -0.762, 5.5], [-2.769, -6.85, 5.5], [-0.435, -5.328, 5.898], [-0.435, -2.284, 5.898], [-0.435, -8.373, 5.898], [-4.921, -5.328, 6.732], [-4.921, -2.284, 6.732], [-4.921, 0.76, 6.732], [-6.701, -3.806, 7.024], [-6.701, -0.762, 7.024], [-6.701, 2.282, 7.024], [-2.59, -5.328, 7.208], [-2.59, -2.284, 7.208], [-2.59, 0.76, 7.208], [-3.426, -3.806, 7.711], [-3.426, -0.762, 7.711], [-3.426, -6.85, 7.711], [-6.94, -5.328, 7.935], [-6.94, -2.284, 7.935], [-6.94, 0.76, 7.935], [-1.108, -3.806, 8.189], [-1.108, -0.762, 8.189], [-1.108, -6.85, 8.189], [-5.55, -3.806, 9.075], [-5.55, -0.761, 9.075], [-5.55, -6.85, 9.075], [-3.172, -5.328, 9.488], [-3.172, -2.284, 9.488], [-3.172, 0.761, 9.488], [-0.033, -5.327, 10.375], [-0.033, -2.283, 10.375], [-0.033, -8.372, 10.375], [-1.806, -3.805, 10.662], [-1.805, -0.761, 10.669], [-1.815, -6.851, 10.653], [-5.304, -5.329, 10.837], [-5.29, -2.281, 10.816], [-5.303, 0.763, 10.835], [-6.137, -3.814, 11.311], [-6.138, -0.748, 11.314], [-6.147, 2.284, 11.337], [-2.06, -5.327, 11.593], [-2.057, -2.28, 11.58], [-2.054, 0.758, 11.598], [-3.809, -3.815, 11.852], [-3.805, -0.747, 11.861], [-3.818, -6.848, 11.857], [-0.767, -3.789, 12.77], [-0.752, -0.779, 12.792], [-0.7, -6.854, 12.703], [-5.889, -5.34, 13.096], [-5.935, -2.278, 13.004], [-5.877, 0.78, 13.089], [-2.823, -5.364, 14.137], [-2.824, -2.289, 14.338], [-2.804, 0.808, 14.144], [-4.542, -3.813, 14.172], [-4.502, -0.73, 14.223], [-4.538, -6.829, 14.343], [-0.51, -5.317, 14.525], [-0.594, -2.3, 14.576], [-0.51, -8.386, 14.598], [-1.291, -3.872, 15.123], [-1.283, -0.735, 15.179], [-1.248, -6.849, 14.773], [-4.807, -5.244, 15.239], [-4.915, -2.279, 14.904], [-4.776, 0.748, 15.275], [-6.629, -3.755, 15.178], [-6.584, -0.744, 15.131], [-6.555, 2.248, 15.253], [-7.612, -6.269, 17.325], [-8.928, -8.472, 16.912], [-7.572, -1.868, 17.199], [-9.059, -3.96, 16.926], [-10.565, -6.14, 16.913], [-12.07, -8.24, 17.034], [-10.529, -1.444, 16.92], [-11.983, -3.675, 17.032], [-5.915, -8.81, 17.325], [-5.863, -4.349, 17.361], [-5.948, -6.559, 19.414], [-7.526, -8.655, 19.396], [-5.973, -1.981, 19.393], [-7.524, -4.081, 19.429], [-9.048, -6.214, 19.38], [-10.519, -8.363, 19.317], [-9.043, -1.656, 19.338], [-10.537, -3.801, 19.329], [-12.028, -5.955, 19.389], [-12.012, -1.373, 19.396], [-7.494, -6.386, 21.627], [-9.014, -8.516, 21.627], [-7.494, -1.819, 21.627], [-9.014, -3.95, 21.627], [-10.535, -6.081, 21.627], [-12.056, -8.212, 21.627], [-10.535, -1.515, 21.627], [-12.056, -3.646, 21.627], [-5.973, -8.821, 21.627], [-5.973, -4.254, 21.627], [-5.973, -6.538, 23.863], [-7.494, -8.669, 23.863], [-5.973, -1.971, 23.863], [-7.494, -4.102, 23.863], [-9.014, -6.233, 23.863], [-10.535, -8.364, 23.863], [-9.014, -1.667, 23.863], [-10.535, -3.798, 23.863], [-12.056, -5.929, 23.863], [-12.056, -1.362, 23.863]]}, "run_times": ["search of a film's placings with PET-MAD (112 atoms): 101 s on 16 vCPUs (AMD EPYC).", "r²SCAN+rVV10 relaxation of a slab, 5 runs (40 to 112 atoms): 35 to 539 s each on 16 vCPUs (Intel Xeon)."]}